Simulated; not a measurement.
{"formula": "CuFe2O2(PO4)2", "space_group": "P2_1/c", "property": "magnetic ground state among collinear orders", "method": {"name": "r²SCAN+U (U = 2.5 eV on Fe)", "program": "dft", "known_error": "On oxides and halides with a U in our tests, it told rightly whether a magnet has a net moment or is an antiferromagnet in 158 of 184, missed measured ordered moments by 0.3 μB on average, and gave an order to 10 of 11 that really have none. Its competing phases and elements may have used one too. Put on one zero, their energies agreed within 0.13 meV per atom in nine of ten, but about one magnetic run in fifty ended in another state."}, "notes": ["The moments are spins alone, and a site's is that within a sphere whose radius is about 0.4 of its atom's shortest bond.", "A label such as O1 counts that element's sites, in the structure's order.", "r²SCAN binds monovalent Cu in oxides too weakly against divalent Cu and the metal, by about 0.1 eV for each Cu atom in our test against measurement. So it makes Cu₂O unstable against CuO and Cu, though the real one is stable."], "caution": "Some of these results are doubtful; see the notes after them.", "structure": {"cell": {"a": 6.836, "b": 8.026, "c": 6.972, "beta": 117.89}, "sites": [["Cu", "2a", 0, 0, 0], ["Fe", "4e", 0.2531, 0.2243, 0.4762], ["P", "4e", 0.2596, 0.5953, 0.2543], ["O", "4e", 0.073, 0.7143, 0.1187], ["O", "4e", 0.1547, 0.0341, 0.8503], ["O", "4e", 0.2181, 0.142, 0.2036], ["O", "4e", 0.334, 0.014, 0.6218], ["O", "4e", 0.4488, 0.6922, 0.4308]], "relaxed_in": "r²SCAN+U (U = 2.5 eV on Fe)", "starting_structure": "a calculated one from the Materials Project"}, "values": {"magnetic_order": "antiferromagnetic", "kind_of_order_is_decided_in_this_method": true, "net_moment_μB_per_formula_unit": 0.0, "site_moments_μB": {"Cu": [0.07, -0.07], "Fe": [3.79, -3.79], "O1": [0.03, -0.03], "O4": [0.08, -0.08], "O5": [0.07, -0.07]}, "list_of_orders": [{"order": "the ground state's order (spins opposed in none of the Fe–Fe pairs at 3.51 Å, all at 4.84 Å and none at 5.11 Å)", "energy_meV_per_magnetic_atom": -6.2}, {"order": "spins opposed in none of the Fe–Fe pairs at 3.51 Å, none at 4.84 Å and all at 5.11 Å", "energy_meV_per_magnetic_atom": -3.8}, {"order": "spins opposed in none of the Fe–Fe pairs at 3.51 Å, all at 4.84 Å and all at 5.11 Å", "energy_meV_per_magnetic_atom": -2.1}, {"order": "parallel spins", "energy_meV_per_magnetic_atom": 0}, {"order": "spins opposed in all of the Fe–Fe pairs at 3.51 Å, none at 4.84 Å and none at 5.11 Å", "energy_meV_per_magnetic_atom": 28}]}, "ground_state": {"method": "r²SCAN+U", "program": "dft", "energy_above_hull_meV_per_atom": 109}, "notes_on_the_results": {"notes": ["By their coarse meshes of k-points, the list's energies can be several meV off.", "Spins are parallel out to 3.51 Å, and opposed in all of the Fe–Fe pairs at 4.84 Å and in none at 5.11 Å. The spins form (100) layers 3.1 Å apart, two up and two down.", "This is the lowest state found from 13 collinear starts. The list's distances and energies, per Fe, are from rougher runs with fewer k-points, on the structure relaxed from parallel spins. With the full k-points, and relaxed only where that promised a gain, this state lies 5.9 meV per Fe below parallel spins. Relaxing this order promised next to no gain, so its structure is the one to which the parallel start relaxed. The list leaves out further states, from +7.3 up.", "The electrons with a U may settle in several states, and this is the lowest that a search found in this cell.", "The ground state's Fermi level lies about 0.5 eV below a gap of about 0.4 eV, with 4 holes between them for every 60 atoms.", "The crystal comes out as a metal with its U, which suits insulators: a U favours moments, and an order of charges or orbitals that would open a gap can be missed."]}}